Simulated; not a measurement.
{"formula": "WPdPt2", "space_group": "P4/mmm", "property": "plasma frequency and Fermi velocity", "method": {"name": "r²SCAN", "program": "The DFT code and BoltzTraP2 26.3.1", "known_error": "In our tests on 28 metals, its plasma frequencies missed the measured ones by 13% in the median and were mostly too high, most of all in the magnets Fe and FeSn, at 1.7 and 2.6 times the measured."}, "notes": ["BoltzTraP2 interpolated the bands from 767 irreducible k-points. The sums over the Fermi surface are at 300 K, without spin–orbit coupling. The plasma frequency is Drude's, unscreened. All electrons are taken to have one mean free path λ, which isn't calculated. Correlations that make electrons heavier are left out."], "structure": {"cell": {"a": 2.777, "c": 7.897}, "sites": [["W", "1a", 0, 0, 0], ["Pd", "1b", 0, 0, 0.5], ["Pt", "2h", 0.5, 0.5, 0.2391]], "relaxed_in": "r²SCAN", "starting_structure": "a calculated one from the Alexandria database"}, "values": {"plasma_frequency_eV": 6.91, "rms_fermi_velocity_1e5_m_per_s": 5.88, "resistivity_times_mean_free_path_1e-16_ohm_m2": 6.54, "lowest_plasma_frequency_eV": 5.25, "highest_plasma_frequency_eV": 7.6, "resistivity_times_mean_free_path_along_best_axis_1e-16_ohm_m2": 5.48, "resistivity_times_mean_free_path_along_worst_axis_1e-16_ohm_m2": 10.6}, "ground_state": {"method": "r²SCAN", "program": "dft", "energy_above_hull_meV_per_atom": 24, "magnetic_order": "none"}, "notes_on_the_results": {"notes": ["The plasma frequency is 7.60 eV in the ab plane and 5.25 along c, with a root mean square of 6.91. On their own k-mesh, these sums have 0.80 states per eV and atom at the Fermi level.", "The resistivity times λ is 5.48 × 10⁻¹⁶ Ω m² in the ab plane and 10.6 along c, with a harmonic mean of 6.54."]}, "run_times": {"this_property": ["r²SCAN single point with band energies, 5 runs (4 atoms, 726 k-points): from 9 s (bands at 126 k-points) to 24 s (bands at 767 k-points) on 4 vCPUs (Intel Xeon), summing to 85 s.", "BoltzTraP2, band interpolation and Boltzmann transport, 3 runs (4 atoms, 8 bands): from 12 s (126 irreducible k-points) to 19 s (767 irreducible k-points) on 4 vCPUs (AMD EPYC), summing to 45 s.", "Together these used 8.7 vCPU-minutes."]}}